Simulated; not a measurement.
{"material": "amorphous Si₆₄Al₂₀Zr₁₆ oxide", "family": "silicate glasses and oxynitrides", "design": {"base": "Si", "second": "Al", "second_percent": 20, "third": "Zr", "third_percent": 16, "fourth": null, "fourth_percent": 0, "nitrogen": 0}, "nominal_atomic_percent": {"Al": 6.9, "O": 65.52, "Si": 22.07, "Zr": 5.52}, "method": "One cell of this glass, which learned potentials quenched from the melt and DFT then relaxed. One cell's values scatter about the glass's. Springs kept the hot anions from pairing. So fast a quench leaves more disorder than a real glass has, and the composition may really crystallise or unmix. VASP then calculated the cells in r²SCAN+rVV10 at one k-point, without spin. A cell counts as relaxed if no force is over 0.15 eV/Å. A learned potential proposes how the ions follow a strain or a field, and directions in which it slides are pinned. That can leave one cell's modulus a fifth too high. The moduli are Voigt's averages, an upper bound. Neighbours are counted within 1.32 times the cation's usual distance to its three nearest anions, and their means are over the cations. The mean bond length averages each kind of bond's median. The formation energy is from the elements' crystals and molecules, whose runs had their own cutoff and k-meshes, with no correction. The electrons' responses are plain r²SCAN's. The spectrum is of independent electrons on a finer mesh, with the empty bands raised by HSE06's shift. Tauc's line is fitted where α is 30,000 to 200,000 per cm, and no gap is given where it ends well below the cells' lowest transitions. The index is at 633 nm, from ε∞ in a finite field, with that spectrum's dispersion.", "check_against_measurements": {"summary": "Against measurements on dense films and bulk glasses of oxides and oxynitrides, this method's mean error, and its root-mean-square error in a change, were: density 1% low and 5% (45 cases); Young's modulus 18% low and 21% (29 cases); index 1% high and 3% (34 cases); dielectric constant κ 3% low and 37% (76 cases); Tauc gap 13% low and 23% (31 cases, and 1 with no value). Over amorphous materials of all sorts, they were 1% high and 2% for 50 bond lengths, and 1% high and 13% for 53 coordination numbers. No formation energy or thermal conductivity was compared.", "properties": {"density": {"bar": "met", "least_change_taken_as_resolved": "12%"}, "Young's modulus": {"bar": "missed, with an error in a change of 21% (23% among films), against a bar of 11% and 64% for predicting no change", "least_change_taken_as_resolved": "26%"}, "refractive index": {"bar": "missed, with an error in a change of 4.1% among films, against a bar of 3.5% and 19% for predicting no change", "least_change_taken_as_resolved": "7%"}, "dielectric constant κ": {"bar": "missed, with an error in a change of 37% (45% among films), against a bar of 15% and 90% for predicting no change", "least_change_taken_as_resolved": "57%"}, "Tauc gap": {"bar": "missed, with an error in a change of 23%, against a bar of 9% and 39% for predicting no change", "least_change_taken_as_resolved": "26%"}, "mean bond length": {"bar": "missed, with an error in a change of 2.7% among films, against a bar of 2% and 22% for predicting no change", "least_change_taken_as_resolved": "4%"}, "mean coordination number": {"bar": "missed, with an error in a change of 13% (15% among films), against a bar of 10% and 69% for predicting no change", "least_change_taken_as_resolved": "17%"}}}, "atoms_in_the_cell": {"Al": 6, "O": 65, "Si": 22, "Zr": 6}, "density_g_per_cm3": 2.855, "youngs_modulus_gpa": 66.717, "mean_coordination": 4.235, "mean_bond_length_angstrom": 1.742, "formation_energy_ev_per_atom": -3.068, "static_dielectric_constant": 6.145, "refractive_index": 1.613, "tauc_gap_ev": 5.901, "bulk_modulus_gpa": 41.008, "shear_modulus_gpa": 27.146, "electronic_dielectric_constant": 2.557, "hse06_gap_between_levels_at_gamma_ev": 5.755, "failures": [], "structure_from_the_learned_potential": {"cubic_cell_side_angstrom": 11.125, "positions_angstrom": {"Al": [[1.978, 0.927, 8.057], [6.146, 3.448, 2.587], [5.882, 9.086, 2.218], [0.317, 6.251, 10.151], [4.098, 5.335, 9.546], [6.219, 8.752, 10.223]], "O": [[1.359, 9.151, 8.482], [3.267, 1.63, 7.141], [9.851, 5.316, 1.98], [7.688, 4.208, 3.021], [7.583, 5.573, 5.41], [10.143, 4.666, 4.554], [8.444, 7.504, 7.969], [3.44, 10.309, 6.57], [2.511, 7.87, 6.596], [0.17, 7.172, 3.374], [1.331, 2.227, 9.111], [0.283, 4.529, 9.823], [9.592, 2.027, 6.625], [2.462, 11.107, 9.576], [5.537, 4.398, 9.683], [11.092, 7.691, 6.574], [6.367, 5.773, 7.495], [0.707, 1.12, 1.79], [3.287, 7.585, 2.103], [9.635, 6.236, 10.045], [7.654, 3.54, 11.094], [3.765, 6.213, 4.388], [1.194, 6.69, 8.759], [0.449, 1.929, 5.093], [9.422, 10.336, 0.604], [2.538, 4.048, 4.88], [8.663, 8.7, 5.133], [7.355, 11.0, 4.47], [6.288, 1.861, 3.165], [10.569, 0.451, 9.793], [9.086, 3.435, 8.737], [5.201, 8.528, 0.603], [3.874, 6.095, 0.054], [5.346, 7.781, 9.098], [1.395, 3.706, 2.132], [5.471, 0.353, 7.728], [5.205, 4.279, 5.537], [7.828, 1.13, 8.351], [9.916, 10.845, 5.447], [9.966, 8.81, 9.599], [0.69, 6.542, 0.698], [3.671, 8.798, 4.401], [7.67, 7.883, 10.529], [4.981, 0.802, 5.161], [9.742, 7.892, 1.467], [10.74, 2.766, 0.338], [2.911, 8.517, 10.631], [5.91, 1.803, 9.982], [6.555, 10.384, 9.83], [5.331, 3.39, 0.947], [7.527, 9.293, 1.991], [5.642, 7.899, 6.49], [0.608, 0.374, 7.177], [1.112, 4.116, 7.347], [5.661, 7.67, 3.207], [7.258, 3.28, 6.847], [2.748, 4.261, 9.77], [1.344, 9.605, 5.004], [9.971, 2.847, 2.815], [0.787, 9.896, 11.009], [2.793, 2.169, 0.399], [4.448, 4.082, 3.034], [5.269, 10.553, 2.872], [3.88, 6.058, 7.984], [9.682, 9.867, 3.215]], "Si": [[10.751, 6.703, 1.906], [5.915, 0.498, 3.862], [3.982, 4.622, 4.513], [8.852, 7.605, 9.527], [9.059, 9.304, 1.766], [4.11, 7.521, 3.542], [4.338, 0.558, 6.611], [8.721, 10.241, 4.526], [5.174, 6.956, 7.742], [9.286, 4.297, 3.202], [1.237, 7.778, 7.606], [0.159, 2.63, 1.912], [1.429, 3.835, 8.906], [10.738, 0.983, 6.114], [8.417, 2.448, 7.645], [6.118, 3.266, 10.632], [10.334, 10.142, 10.426], [2.779, 9.175, 5.657], [1.972, 9.58, 9.893], [6.586, 4.64, 6.306], [6.421, 0.611, 9.005], [3.785, 7.635, 0.561]], "Zr": [[7.539, 7.353, 6.247], [0.679, 3.832, 5.425], [10.91, 8.509, 4.786], [3.16, 3.839, 1.086], [9.443, 4.06, 10.51], [1.068, 1.113, 10.935]]}}, "structure_relaxed_by_dft": {"cubic_cell_side_angstrom": 11.125, "positions_angstrom": {"Al": [[1.992, 0.937, 8.066], [6.134, 3.461, 2.578], [5.889, 9.085, 2.217], [0.319, 6.25, 10.142], [4.089, 5.338, 9.552], [6.215, 8.749, 10.228]], "O": [[1.338, 9.145, 8.481], [3.287, 1.641, 7.158], [9.855, 5.313, 1.968], [7.678, 4.218, 3.004], [7.582, 5.567, 5.407], [10.13, 4.669, 4.554], [8.422, 7.505, 7.965], [3.439, 10.313, 6.581], [2.513, 7.876, 6.598], [0.186, 7.158, 3.371], [1.34, 2.22, 9.132], [0.282, 4.526, 9.831], [9.611, 2.041, 6.626], [2.469, 11.096, 9.568], [5.522, 4.393, 9.681], [11.088, 7.683, 6.563], [6.358, 5.772, 7.494], [0.703, 1.114, 1.797], [3.287, 7.592, 2.111], [9.639, 6.237, 10.035], [7.649, 3.542, 11.093], [3.761, 6.218, 4.401], [1.198, 6.677, 8.749], [0.451, 1.932, 5.067], [9.427, 10.341, 0.605], [2.536, 4.037, 4.873], [8.662, 8.71, 5.136], [7.363, 11.019, 4.462], [6.264, 1.876, 3.162], [10.57, 0.452, 9.782], [9.095, 3.443, 8.745], [5.199, 8.534, 0.607], [3.877, 6.099, 0.059], [5.339, 7.788, 9.099], [1.391, 3.72, 2.12], [5.484, 0.338, 7.73], [5.2, 4.275, 5.541], [7.843, 1.126, 8.347], [9.92, 10.855, 5.45], [9.955, 8.806, 9.6], [0.699, 6.537, 0.689], [3.674, 8.805, 4.409], [7.658, 7.867, 10.534], [4.989, 0.798, 5.169], [9.752, 7.891, 1.464], [10.745, 2.757, 0.335], [2.904, 8.511, 10.633], [5.916, 1.799, 9.976], [6.572, 10.377, 9.831], [5.324, 3.386, 0.944], [7.533, 9.279, 1.988], [5.628, 7.9, 6.484], [0.626, 0.395, 7.177], [1.124, 4.097, 7.36], [5.664, 7.673, 3.212], [7.266, 3.279, 6.855], [2.738, 4.266, 9.81], [1.338, 9.612, 5.01], [9.963, 2.85, 2.806], [0.781, 9.89, 11.003], [2.794, 2.156, 0.396], [4.451, 4.102, 3.029], [5.277, 10.55, 2.874], [3.871, 6.055, 7.988], [9.686, 9.867, 3.217]], "Si": [[10.76, 6.699, 1.901], [5.914, 0.507, 3.863], [3.979, 4.624, 4.513], [8.84, 7.598, 9.525], [9.068, 9.304, 1.766], [4.11, 7.525, 3.553], [4.346, 0.557, 6.62], [8.725, 10.252, 4.529], [5.166, 6.957, 7.744], [9.279, 4.3, 3.195], [1.231, 7.775, 7.598], [0.161, 2.632, 1.915], [1.428, 3.825, 8.924], [10.752, 0.991, 6.109], [8.434, 2.454, 7.652], [6.113, 3.263, 10.629], [10.327, 10.144, 10.418], [2.775, 9.185, 5.659], [1.969, 9.572, 9.886], [6.585, 4.633, 6.31], [6.436, 0.607, 9.004], [3.783, 7.64, 0.567]], "Zr": [[7.527, 7.358, 6.231], [0.676, 3.833, 5.431], [10.91, 8.507, 4.773], [3.157, 3.838, 1.07], [9.444, 4.063, 10.531], [1.073, 1.101, 10.945]]}}, "run_times": ["melt and quench on the learned potential PET-MAD-S 1.6 (with VASP's single points, to correct its pressure), 6 runs (99 to 101 atoms): 4,527 to 10,462 s each on 4 vCPUs (AMD EPYC).", "r²SCAN+rVV10 relaxation in VASP, 6 runs (99 to 101 atoms): 376 to 581 s each on 16 vCPUs (AMD EPYC, Intel Xeon).", "r²SCAN response to a field in VASP, 4 runs (99 to 101 atoms): 885 to 2,174 s each on 16 vCPUs (AMD EPYC, Intel Xeon).", "r²SCAN response to a field in VASP (again, by damped steps, as the Born charges had missed their sum rule), 2 runs (99 to 101 atoms): 2,501 to 3,018 s each on 16 vCPUs (AMD EPYC).", "r²SCAN+rVV10 force constants in VASP, 4 runs (99 to 101 atoms): 463 to 2,223 s each on 16 vCPUs (AMD EPYC, Intel Xeon).", "r²SCAN+rVV10 elastic constants in VASP, 4 runs (99 to 101 atoms): 698 to 1,278 s each on 16 vCPUs (AMD EPYC, Intel Xeon).", "HSE06 levels in VASP, 4 runs (99 to 101 atoms): 152 to 417 s each on 16 vCPUs (AMD EPYC).", "r²SCAN optical spectrum in VASP, 4 runs (99 to 101 atoms): 502 to 948 s each on 16 vCPUs (AMD EPYC, Intel Xeon).", "r²SCAN+rVV10 elastic constants in VASP, with no result, 2 runs: 1,291 to 1,308 s each on 16 vCPUs (AMD EPYC)."]}